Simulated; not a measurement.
{"formula": "Cu2NpRuO8", "space_group": "Cmmm", "property": "band gap", "method": {"name": "HSE06, without phonons or spin–orbit coupling", "program": "dft", "known_error": "We have no test on such magnets, and in our tests on four magnetic dioxides of actinides HSE06 missed the measured gap by 0.3 eV on average."}, "notes": ["Whether the gap is direct is judged in the zone of the magnetic cell, which is twice as large as the crystal's primitive cell and folds its bands.", "HSE06 with spin–orbit coupling isn't set up here for magnets.", "Spin–orbit coupling, which is left out, splits a partly filled f shell, and may change this gap markedly.", "The remaining notes are on the crystal's structure and ground state.", "r²SCAN binds monovalent Cu in oxides too weakly against divalent Cu and the metal, by about 0.1 eV for each Cu atom in our test against measurement. So it makes Cu₂O unstable against CuO and Cu, though the real one is stable.", "A partly filled 5f shell has several states in r²SCAN, and a calculation can end in one that is up to 0.1 eV per atom above the lowest, with another gap and another ranking of the magnetic orders.", "The ground state's moments on neptunium are the spins alone, without the orbital moments that spin–orbit coupling brings. The real moments on neptunium, and their order, may be quite different, or they may vanish.", "r²SCAN puts the filled 5f levels of neptunium too high and the empty ones too low, which can close a gap.", "Without a U, r²SCAN can turn an insulating oxide or halide with moments into a metal.", "The magnetic orders were compared without spin–orbit coupling, which is strong on Ru, and can change which is lowest.", "r²SCAN can give a metal moments that are too large, or that the real one lacks, and can choose the wrong order."], "caution": "Some of these results are doubtful; see the notes after them.", "values": {"band_gap_eV": 0.45, "gap_type": "direct", "least_direct_gap_eV": 0.45, "band_gap_with_spin_orbit_eV": null}, "structure": {"cell": {"a": 6.399, "b": 6.479, "c": 6.36}, "sites": [["Cu", "4k", 0, 0, 0.2645], ["Np", "2b", 0.5, 0, 0], ["Ru", "2c", 0.5, 0, 0.5], ["O", "4g", 0.1987, 0, 0], ["O", "4h", 0.2168, 0, 0.5], ["O", "8n", 0, 0.2957, 0.2651]], "relaxed_in": "r²SCAN", "starting_structure": "a calculated one from the Alexandria database"}, "ground_state": {"method": "r²SCAN", "program": "dft", "energy_above_hull_meV_per_atom": 28, "band_gap_eV": 0.0, "band_gap_with_spin_orbit_eV": 0.0, "magnetic_order": "antiferromagnetic"}, "notes_on_the_results": {"notes": ["HSE06's state is the lower of two that were found with the d or f orbitals filled differently, by 1 meV per atom.", "HSE06 can hold up moments and open a false gap in a compound of a 4d or 5d metal that is really a metal, as many ruthenates and molybdates are."]}, "run_times": {"this_property": ["HSE06 single point with band energies, 3 runs (24 atoms, 54 k-points, spin-polarised): from 8.7 min (bands at 7 k-points) to 15 min (bands at 8 k-points) on 16 vCPUs, summing to 35 min.", "PBEsol+U single point, 5 runs (24 atoms, 3×3×3 k-mesh, spin-polarised): 17 to 68 s each on 4 vCPUs (Intel Xeon), summing to 2.7 min.", "PBEsol+U search for the lowest filling of the orbitals (24 atoms, 3×3×3 k-mesh, spin-polarised, light settings): 71 s on 4 vCPUs (Intel Xeon).", "Together these used 9.7 vCPU-hours."]}}